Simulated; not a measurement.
{"formula": "In2SnTeO8", "space_group": "Cmmm", "property": "lattice thermal conductivity", "of": {"temperature_K": 300}, "method": {"name": "the phonons' Boltzmann equation with three-phonon, four-phonon and isotope scattering, and wave-like tunnelling between branches, on forces from r²SCAN", "program": "The DFT code, phono3py 4.13 and FourPhonon 1.3, with our own scripts for the force constants", "known_error": "In our test of r²SCAN near 300 K on 44 crystals that are bonded in three dimensions, it lay typically 13% above single crystals' measured values and 50% above polycrystals', and one in ten was off by a factor of 2."}, "notes": ["The conductivity is a mean over directions, for the perfect lattice as it is at 0 K, whether or not that survives to this temperature.", "The force constants were fitted to the forces in 118 randomly displaced supercells, with Born charges found by perturbation theory with r²SCAN.", "The strongest bonds set the cubic forces' share, which says little of a loosely held atom.", "The carriers' medians are weighted by the heat that each mode carries, and that of the free path needn't be the product of the other two. These medians follow whichever modes still carry the heat, so more scattering can raise them.", "Branches are counted from the lowest at each wavevector.", "The phonons' mesh has 686 wavevectors, and a listed mode's share of the heat is that of all its equivalent wavevectors together. The modes nearest Γ also stand for the longer waves that the mesh misses, so their shares, and those of the lowest frequencies, depend on the mesh.", "Tunnelling between branches is in the conductivity, and is left out of the shares of the heat and of the medians.", "The grains' walls are taken to scatter every phonon. The values by axis within one grain include tunnelling.", "The crystal is taken as perfectly ordered, and any mixing of its elements on one kind of site, as in a solid solution, would usually lower the conductivity, and greatly if their masses differ widely.", "An element's sites are numbered in the order in which the structure lists them.", "Wavevectors q are in the reciprocal axes of the conventional cell.", "The values leave out spin–orbit coupling.", "The remaining notes are on the crystal's structure and ground state.", "The gap of an oxide of Zn, Cd, In or tetravalent Sn in r²SCAN is often half the real one."], "structure": {"cell": {"a": 6.654, "b": 6.955, "c": 6.425}, "sites": [["In", "4k", 0, 0, 0.2501], ["Sn", "2b", 0.5, 0, 0], ["Te", "2c", 0.5, 0, 0.5], ["O", "4g", 0.2028, 0, 0], ["O", "4h", 0.2121, 0, 0.5], ["O", "8n", 0, 0.3172, 0.2696]], "relaxed_in": "r²SCAN", "starting_structure": "a calculated one from the Alexandria database"}, "values": {"conductivity_W_per_m_K": 22, "conductivity_by_axis_W_per_m_K": {"a": 26, "b": 13, "c": 26}, "isotopically_pure_conductivity_W_per_m_K": 22, "conductivity_in_100_nm_grains_W_per_m_K": 12, "conductivity_by_axis_within_one_100_nm_grain_W_per_m_K": {"a": 14, "b": 8.0, "c": 15}, "frequency_below_which_heat_is_carried_in_100_nm_grains_cm-1": {"50%": 114, "90%": 242}, "percent_of_heat_by_the_lowest_three_branches_in_100_nm_grains": 49, "lattice_thermal_diffusivity_mm2_per_s": 8.7, "isochoric_heat_capacity_MJ_per_m3_K": 2.51, "heat_carriers": {"median_free_path_nm": 62, "median_speed_km_per_s": 3.5, "median_lifetime_ps": 16, "percent_of_heat_capacity_that_carries_half_the_heat": 1.7}, "frequency_below_which_heat_is_carried_cm-1": {"50%": 82, "90%": 201}, "percent_of_heat_by_frequency_cm-1": {"0 to 50": 20, "50 to 100": 41, "100 to 150": 21, "150 to 200": 8, "200 to 250": 5, "250 to 300": 2, "over 300": 3}, "percent_of_heat_by_branch": {"1": 23, "2": 24, "3": 20, "4": 4, "5": 7, "6": 4, "7 to 36": 19}, "modes_that_carry_the_most_heat": [{"branch": 3, "at": "q = (1/7, 1/7, 0)", "equivalent_wavevectors": 4, "frequency_cm-1": 60, "speed_km_per_s": 7.2, "lifetime_ps": 50, "percent_of_heat": 3.0}, {"branch": 3, "at": "q = (0, 0, 1/7)", "equivalent_wavevectors": 2, "frequency_cm-1": 56, "speed_km_per_s": 7.4, "lifetime_ps": 63, "percent_of_heat": 2.5}, {"branch": 3, "at": "q = (1/7, 1/7, 1/7)", "equivalent_wavevectors": 8, "frequency_cm-1": 81, "speed_km_per_s": 6.8, "lifetime_ps": 23, "percent_of_heat": 2.2}, {"branch": 3, "at": "q = (1/7, 0, 0)", "equivalent_wavevectors": 2, "frequency_cm-1": 57, "speed_km_per_s": 7.8, "lifetime_ps": 52, "percent_of_heat": 2.2}, {"branch": 2, "at": "q = (0, 0, 1/7)", "equivalent_wavevectors": 2, "frequency_cm-1": 29, "speed_km_per_s": 3.8, "lifetime_ps": 190, "percent_of_heat": 2.0}, {"branch": 2, "at": "q = (1/7, 0, 0)", "equivalent_wavevectors": 2, "frequency_cm-1": 28, "speed_km_per_s": 3.8, "lifetime_ps": 190, "percent_of_heat": 2.0}, {"branch": 3, "at": "q = (0, 1/7, 1/7)", "equivalent_wavevectors": 4, "frequency_cm-1": 66, "speed_km_per_s": 6.6, "lifetime_ps": 36, "percent_of_heat": 1.9}, {"branch": 1, "at": "q = (0, 1/7, 1/7)", "equivalent_wavevectors": 4, "frequency_cm-1": 32, "speed_km_per_s": 3.5, "lifetime_ps": 120, "percent_of_heat": 1.7}], "heat_capacity_weighted_anharmonic_linewidth_percent_of_frequency": 1.1, "cubic_forces_at_classical_thermal_displacements_percent_of_harmonic": 14, "four_phonon_percent_of_heat_carrying_phonons_scattering": 8, "tunnelling_percent_of_conductivity": 2}, "ground_state": {"method": "r²SCAN", "program": "dft", "energy_above_hull_meV_per_atom": 49, "magnetic_order": "none"}, "notes_on_the_results": {"notes": ["The conductivity would be 11% higher without four-phonon scattering, and 1% higher in the relaxation-time approximation.", "Our own correction for the longest sound waves, which phono3py's mesh samples poorly, gives 12% of the conductivity.", "By the fitted force constants, the lowest optical mode at Γ is 94 cm⁻¹, with 100% of its kinetic energy on O (41% on O3 and 36% on O2); and the lowest mode of the waves that double the cell, at the zone-boundary point q = (1, 0, 0), is 67 cm⁻¹, moving the atoms mostly along a, with 44% of its kinetic energy on In, 23% on Sn, 19% on Te and 13% on O. A mode can be low because its atoms are heavy, so these shares needn't show which atom is held most loosely.", "A separate calculation of its harmonic spectrum, by frozen waves, found no imaginary mode at its own wavevectors."]}, "run_times": {"this_property": ["Drawing of randomly displaced supercells: 2 s on 4 vCPUs (Intel Xeon).", "r²SCAN single point, 98 runs: from 7 s (60 atoms, 8 k-points) to 39 s (60 atoms, 3×3×3 k-mesh) on 16 vCPUs, summing to 17 min.", "r²SCAN single point, 24 runs: from 16 s (36 atoms, 12 k-points) to 32 s (36 atoms, 16 k-points) on 4 vCPUs (AMD EPYC), summing to 8.8 min.", "r²SCAN DFPT permittivity and Born charges with their ground state (12 atoms, 150 k-points, further k-points of its own for the field's response): 56 s on 16 vCPUs (AMD EPYC).", "phono3py and FourPhonon, phonon Boltzmann transport with three-phonon scattering and randomly sampled four-phonon processes, after a fit of force constants to given forces (12 atoms, 686 three-phonon q-points): 3.7 min on 16 vCPUs (AMD EPYC).", "Together these used 6.4 vCPU-hours."]}}